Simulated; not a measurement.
{"formula": "Mg2ZnRuO6", "space_group": "R3", "property": "electric field gradients and quadrupole couplings", "method": {"name": "r²SCAN", "program": "dft", "known_error": "In our tests on 74 crystals, none a known magnet or with a U, 83 quadrupole couplings lay typically 10% from the measured ones, but small ones can be far off, and in four salts with nearly degenerate d orbitals Fe's Mössbauer splittings were mostly 1.6 to 3 times too large."}, "notes": ["The gradients are for atoms at rest. Vzz is the tensor's principal value of largest size. A coupling is the size of eQVzz/h, for the isotope's tabulated quadrupole moment Q (Stone, IAEA, INDC(NDS)-0833, 2021). A site's number counts its element's sites in the structure's order.", "The gradients are those of the magnetic state, whose order, uneven filling of the orbitals or slight distortion can give a site a gradient or an asymmetry that the structure's symmetry forbids. Where it makes a site's atoms differ, the largest is given. An NQR line leaves out the hyperfine field of that order, which would split it.", "The remaining notes are on the crystal's structure and ground state.", "Without a U, r²SCAN can turn an insulating oxide or halide with moments into a metal.", "r²SCAN can give a metal moments that are too large, or that the real one lacks, and can choose the wrong order."], "caution": "The crystal's structure or ground state is in some doubt; see the notes after the results.", "values": {"sites": {"Mg1": {"Vzz_1e21_V_per_m2": 0.72, "asymmetry": 0.0, "isotope": "25Mg", "quadrupole_coupling_size_MHz": 3.48, "highest_NQR_line_MHz": 1.04}, "Mg2": {"Vzz_1e21_V_per_m2": 0.56, "asymmetry": 0.0, "isotope": "25Mg", "quadrupole_coupling_size_MHz": 2.68, "highest_NQR_line_MHz": 0.803}, "Zn": {"Vzz_1e21_V_per_m2": 4.42, "asymmetry": 0.0, "Vzz_axis": "along c", "isotope": "67Zn", "quadrupole_coupling_size_MHz": 13.0, "highest_NQR_line_MHz": 3.91}, "Ru": {"Vzz_1e21_V_per_m2": 6.71, "asymmetry": 0.0, "isotope": "101Ru", "quadrupole_coupling_size_MHz": 74.7, "highest_NQR_line_MHz": 22.4}, "O1": {"Vzz_1e21_V_per_m2": 6.05, "asymmetry": 0.4, "isotope": "17O", "quadrupole_coupling_size_MHz": 3.75, "highest_NQR_line_MHz": 1.09}, "O2": {"Vzz_1e21_V_per_m2": 8.02, "asymmetry": 0.09, "isotope": "17O", "quadrupole_coupling_size_MHz": 4.96, "highest_NQR_line_MHz": 1.49}}}, "structure": {"cell": {"a": 5.114, "c": 13.729}, "sites": [["Mg", "3a", 0, 0, 0], ["Mg", "3a", 0, 0, 0.4965], ["Zn", "3a", 0, 0, 0.2171], ["Ru", "3a", 0, 0, 0.6994], ["O", "9b", 0.0004, 0.3633, 0.4333], ["O", "9b", -0.002, 0.7052, 0.6058]], "relaxed_in": "r²SCAN", "starting_structure": "a calculated one from the Alexandria database"}, "ground_state": {"method": "r²SCAN", "program": "dft", "energy_above_hull_meV_per_atom": 55, "magnetic_order": "ferromagnetic"}, "notes_on_the_results": {"notes": ["At Mg1, Mg2, Ru, O1 and O2, a coarser mesh of k-points may change the gradient by up to a quarter, or by 0.04 × 10²¹ V/m² where it is small.", "The remaining notes are on the crystal's structure and ground state.", "The Ru ions lie on a symmetry axis and, by a rough count from the net moment, may have their d level partly filled. Uniform strains that split it led to no clearly lower state, but no run started from a Jahn–Teller distortion that alternates from ion to ion. So r²SCAN could have missed a gap that needs such a distortion, or an order of the orbitals or charges.", "The ground state leaves out spin–orbit coupling, which is strong on Ru, and can change or remove the moments, and with them the order and any gap."]}, "run_times": {"this_property": ["r²SCAN single point with electric field gradients, 2 runs (10 atoms, spin-polarised): 76 s (2,000 k-points) and 1.7 min (16×16×16 k-mesh) on 16 vCPUs (AMD EPYC)."]}}